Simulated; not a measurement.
{"formula": "Ti2MoNi", "space_group": "P4/mmm", "property": "optical response and colour of a metal", "method": {"name": "r²SCAN", "program": "dft", "known_error": "In our tests on 21 metals, its reflectance near 633 nm missed the measured one by 4 percentage points in the median, but by 19 to 28 in copper, TiN and AuAl₂, and in an earlier test by 38 in VN."}, "notes": ["The spectrum is that of independent particles, without local fields or spin–orbit coupling. The free electrons' damping isn't calculated, but taken as 0.1 eV. The transitions between bands are smeared by 0.1 eV, and their lifetimes, which would smooth peaks and dips, are left out.", "A reflectance is a flat surface's at normal incidence, and the colour is that of its mirror reflection in daylight. They and ε are means over polarisations. The film is free-standing and has that mean ε, and the sunlight is AM1.5G. The sphere is far smaller than the wavelength, and a value for a range is a mean over photon energy. The dip is the lowest clear local minimum from 390 to 750 nm, and its place is only rough.", "The lowest plasmon is taken as the first energy at which ε₁ rises through zero with an ε₂ under 2, or under 5 if that zero is sharp. The strongest peak of energy loss can lie far higher. Over 8 eV ε₁ often grazes zero, so the plasmon can be many eV wide, and another zero could have counted. Its energy hasn't been tested against measurement."], "structure": {"cell": {"a": 4.296, "c": 3.134}, "sites": [["Ti", "2e", 0, 0.5, 0.5], ["Mo", "1a", 0, 0, 0], ["Ni", "1c", 0.5, 0.5, 0]], "relaxed_in": "r²SCAN", "starting_structure": "a calculated one from the Open Quantum Materials Database"}, "values": {"unscreened_plasma_energy_of_free_electrons_eV": 4.97, "least_unscreened_plasma_energy_over_polarisations_eV": 4.33, "polarisation_of_plasmon_and_onset": "along c", "lowest_plasmon_eV": 15.51, "interband_onset_eV": null, "reflectance_percent": {"450 nm": 58, "550 nm": 66, "633 nm": 59, "650 nm": 58}, "permittivity_at_633_nm": {"ε1": 8.1, "ε2": 34}, "dip_in_reflectance": {"wavelength_nm": 400, "reflectance_percent": 53}, "interband_ε2": {"0.5 eV": 70, "0.75 eV": 49, "1 eV": 40, "1.25 eV": 36, "1.5 eV": 32, "2 eV": 36, "3 eV": 18, "5 eV": 10}, "colour_CIELAB": {"L*": 84, "a*": -5, "b*": 5, "C*": 7}, "sunlight_absorbed_by_an_opaque_piece_percent": 37, "daylight_through_a_10_nm_film_percent": 12, "width_of_hyperbolic_range_eV": 0.0, "absorption_of_a_small_sphere_in_water_um2_per_um3": {"400 to 700 nm": 10, "700 to 1350 nm": 4.0}, "mean_interband_ε2_from_800_to_2500_nm": 44}, "ground_state": {"method": "r²SCAN", "program": "dft", "energy_above_hull_meV_per_atom": 21, "magnetic_order": "none"}, "notes_on_the_results": {"notes": ["The free electrons' plasma energy is 4.97 eV (4.3 across c and 6.1 along c). The plasmon is given for light polarised along c, where the crystal conducts best. That polarisation's ε₁ first rises through zero at 1.80 eV, but with an ε₂ of 26 that is too damped to count as a plasmon. The lowest zero that is sharp, or has little loss, is the plasmon at 15.51 eV.", "Up to 8 eV, the mean ε₂ of the transitions between bands has a local peak of 39 at 2.1 eV. For light polarised along c, the ε₂ of the transitions between bands is already over 1 at 0.3 eV, the lowest energy that is looked at, so no onset is given. A clear window, in which it stays under 1 just above the plasmon, is looked for only where the plasmon lies under 5 eV.", "At 633 nm, depending on the polarisation, it reflects 60% across c and 57% along c, a contrast of 3 points.", "The absorption of a small sphere of it in water has no strong, clear peak between 0.5 and 5 eV, but rises to 41 μm² per μm³ by 5 eV. The sphere's plasmon needs ε₁ near −3.5 and a small ε₂.", "From 1.33 eV to 1.79 eV, ε₁ is negative for one polarisation and positive for another, and that is the widest of several such stretches. But to count as hyperbolic it has to be larger in size than ε₂ in both, and no such range is 0.05 eV wide. Within that stretch it comes nearest at 1.64 eV, where ε is 7.6 + 30i across c and −5.6 + 31i along c.", "The remaining notes are on the crystal's structure and ground state.", "The crystal lies 21 meV per atom above another structure of this formula, one from the Materials Project in space group Fm-3m."]}, "run_times": {"this_property": ["r²SCAN single point with independent-particle optics (4 atoms, 980 k-points, 490-point k-mesh for the optics, 69 bands, k·p interpolation between the k-points): 48 s on 4 vCPUs (Intel Xeon)."]}}